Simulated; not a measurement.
{"formula": "Cs3PaPu3Se8", "space_group": "R-3m", "property": "magnetic ground state among collinear orders", "method": {"name": "r²SCAN+rVV10", "program": "dft", "known_error": "On compounds of Ce, Yb and the actinides in our tests, it told rightly whether a magnet has a net moment or is an antiferromagnet in 29 of 41, and gave moments to 30 of 43 that have no magnetic order."}, "notes": ["The moments are spins alone, and a site's is that within a sphere whose radius is about 0.4 of its atom's shortest bond.", "A label such as Se1 counts that element's sites, in the structure's order.", "The values with spin–orbit coupling rest on a further run, with no atom moved and the spins started along c. All the others leave it out. A small change in an actinide's spin doesn't show that the coupling matters little.", "Few compounds of Pa have been made, so a missing competing phase is likelier than usual.", "A partly filled 5f shell has several states in r²SCAN, and a calculation can end in one that is up to 0.1 eV per atom above the lowest, with another gap and another ranking of the magnetic orders.", "The moments on protactinium and plutonium are the spins alone, without the orbital moment, which opposes the spin and is usually as large or larger. The real moments on protactinium and plutonium, and their order, may be quite different, or they may vanish. With five 5f electrons plutonium's real moment is about 1 μB at most, and with six it is zero, so a larger spin here doesn't mean a larger real moment.", "r²SCAN puts the filled 5f levels of protactinium and plutonium too high and the empty ones too low, so the real gap may be much wider than r²SCAN's."], "caution": "Some of these results are doubtful; see the notes after them.", "values": {"magnetic_order": "ferromagnetic", "kind_of_order_is_decided_in_this_method": false, "net_moment_μB_per_formula_unit": 16.0, "magnetisation_T": 0.35, "site_moments_μB": {"Pa": 0.92, "Pu": 4.85, "Se1": -0.08, "Se2": -0.06}, "with_spin_orbit": {"sizes_of_spin_moments_μB": {"Pa": 0.84, "Pu": 4.67}, "net_spin_moment_μB_per_formula_unit": 15.5}, "without_it_on_the_same_k_points": {"sizes_of_spin_moments_μB": {"Pa": 0.92, "Pu": 4.85}, "net_spin_moment_μB_per_formula_unit": 16.0}, "list_of_orders": [{"order": "spins opposed in none of the Pa–Pu pairs at 4.28 Å, none of the Pu–Pu pairs at 4.28 Å and all of the Pa–Pu pairs at 8.76 Å", "energy_meV_per_magnetic_atom": 0.0}, {"order": "spins opposed in none of the Pa–Pu pairs at 4.28 Å, none of the Pu–Pu pairs at 4.28 Å and half of the Pa–Pu pairs at 8.76 Å", "energy_meV_per_magnetic_atom": 0.0}, {"order": "parallel spins", "energy_meV_per_magnetic_atom": 0}, {"order": "spins opposed in all of the Pa–Pu pairs at 4.28 Å, none of the Pu–Pu pairs at 4.28 Å and none of the Pa–Pu pairs at 8.76 Å", "energy_meV_per_magnetic_atom": 12.4}]}, "structure": {"cell": {"a": 8.561, "c": 25.21}, "sites": [["Cs", "9d", 0.5, 0, 0.5], ["Pa", "3a", 0, 0, 0], ["Pu", "9e", 0.5, 0, 0], ["Se", "6c", 0, 0, 0.2714], ["Se", "18h", 0.1626, 0.8374, 0.0616]], "relaxed_in": "r²SCAN+rVV10", "starting_structure": "a calculated one from the Alexandria database"}, "ground_state": {"method": "r²SCAN+rVV10", "program": "dft", "energy_above_hull_meV_per_atom": 2}, "notes_on_the_results": {"notes": ["By their coarse meshes of k-points, the list's energies can be several meV off.", "The magnetic order is undecided, since the lowest states are too close to rank with confidence. One of them has opposed spins and no net moment, and the values are for another.", "This is the lowest state found from 12 collinear starts. The list's distances and energies, per Pa or Pu atom, are from rougher runs with fewer k-points, on the structure relaxed from parallel spins. With the full k-points, and relaxed only where that promised a gain, the best other state lies within 0.1 meV per Pa or Pu atom of it. The list leaves out further states, from +10.8 up."]}}